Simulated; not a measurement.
{"formula": "Zr3Pd4P4", "space_group": "Pm", "property": "relaxed structure and formation energy", "method": {"name": "r²SCAN", "program": "dft", "known_error": "On compounds other than oxides and halides in our tests, it missed measured formation enthalpies by 0.06 eV per atom and volumes by 1.6% on average. Its competing phases and elements may have used any of our builds. Put on one zero, their energies agreed within 0.13 meV per atom in nine of ten, but about one magnetic run in fifty ended in another state."}, "notes": ["A learned potential took the relaxation's first steps, and DFT finished it. No distortion of lower symmetry was looked for, except any that an order of spins or orbitals brings, so the crystal may be unstable against one.", "The hull is built from a list of measured and predicted phases of these elements, in the same method. Most of those were relaxed by a learned potential and then loosely by DFT, which in a few left the potential's cell as it was.", "In our tests the cohesive energies of 22 transition metals missed by 0.4 eV per atom on average, and a compound carries its elements' errors in proportion.", "The states at the Fermi level are averaged over about 0.1 eV.", "A label such as Zr1 counts that element's sites, in the structure's order.", "Our list of phases has no other structure of this formula, so none was compared."], "structure": {"cell": {"a": 6.529, "b": 3.813, "c": 7.462, "beta": 90.28}, "sites": [["Zr", "1a", 0, 0, 0], ["Zr", "1a", 0.4964, 0, 0.1473], ["Zr", "1b", 0.5645, 0.5, 0.5168], ["Pd", "1a", 0.3859, 0, 0.7678], ["Pd", "1a", 0.887, 0, 0.3948], ["Pd", "1b", 0.1787, 0.5, 0.2771], ["Pd", "1b", 0.6758, 0.5, 0.8894], ["P", "1a", 0.284, 0, 0.4551], ["P", "1a", 0.7925, 0, 0.7044], ["P", "1b", 0.2788, 0.5, 0.9574], ["P", "1b", 0.7868, 0.5, 0.2045]], "relaxed_in": "r²SCAN", "before_relaxation": {"source": "a guess, made by putting other elements into a known structure and scaling its cell", "space_group": "Pm", "cell": {"a": 6.506, "b": 3.806, "c": 7.524, "beta": 90.66}, "sites": [["Zr", "1a", 0, 0, 0], ["Zr", "1a", 0.4976, 0, 0.1433], ["Zr", "1b", 0.571, 0.5, 0.5123], ["Pd", "1a", 0.3876, 0, 0.7632], ["Pd", "1a", 0.8903, 0, 0.3922], ["Pd", "1b", 0.184, 0.5, 0.2711], ["Pd", "1b", 0.6775, 0.5, 0.8857], ["P", "1a", 0.2931, 0, 0.4511], ["P", "1a", 0.8023, 0, 0.7013], ["P", "1b", 0.2761, 0.5, 0.9527], ["P", "1b", 0.7862, 0.5, 0.2]]}}, "values": {"formation_energy_eV_per_atom": -1.068, "energy_above_hull_meV_per_atom": 12, "cohesive_energy_eV_per_atom": 5.34, "band_gap_eV": 0.0, "states_at_fermi_level_per_eV_per_atom": 0.11, "unenhanced_sommerfeld_coefficient_mJ_per_K2_per_mol_of_atoms": 0.26, "density_g_per_cm3": 7.36, "volume_Å3_per_atom": 16.89, "magnetic_order": "none", "dimensions_of_bonding": 3, "is_polar": true, "nearest_neighbours_Å": {"Pd–P": 2.39, "Zr–P": 2.58}, "neighbours": {"Zr1": "5 P (1 at 2.58, 2 at 2.66 and 2 at 2.81 Å), 6 Pd (2 at 2.96, 3 at 3.04 and 1 at 3.07 Å) and 2 Zr at 3.42 and 3.47 Å", "Zr2": "5 P (1 at 2.69, 2 at 2.72 and 2 at 2.76 Å), 6 Pd at 2.92 to 3.14 Å and 4 Zr (2 at 3.38, 1 at 3.42 and 1 at 3.47 Å)", "Zr3": "5 P (2 at 2.68, 1 at 2.75 and 2 at 2.79 Å), 6 Pd at 2.87 to 3.08 Å and 2 Zr at 3.38 Å", "Pd1": "4 P (1 at 2.42, 2 at 2.48 and 1 at 2.70 Å), 2 Pd at 2.83 Å and 4 Zr (3 at 2.92 and 1 at 3.07 Å) [PdP₄ tetrahedron, uneven bonds, angles 96 to 118°]", "Pd2": "4 P (1 at 2.39, 2 at 2.46 and 1 at 2.63 Å), 2 Pd at 2.84 Å and 4 Zr (2 at 2.99, 1 at 3.04 and 1 at 3.14 Å) [PdP₄ tetrahedron, angles 95 to 119°]", "Pd3": "4 P (2 at 2.42, 1 at 2.48 and 1 at 2.61 Å), 2 Pd at 2.84 Å and 5 Zr (2 at 2.98, 2 at 3.04 and 1 at 3.08 Å) [PdP₄ tetrahedron, angles 94 to 117°]", "Pd4": "4 P (1 at 2.46, 2 at 2.48 and 1 at 2.64 Å), 2 Pd at 2.83 Å and 5 Zr (1 at 2.87 and 4 at 2.96 Å) [PdP₄ tetrahedron, angles 96 to 116°]", "P1": "4 Pd (3 at 2.42 and 1 at 2.63 Å) and 3 Zr (2 at 2.68 and 1 at 2.69 Å)", "P2": "4 Pd (1 at 2.39, 2 at 2.48 and 1 at 2.70 Å) and 3 Zr (1 at 2.58 and 2 at 2.79 Å)", "P3": "4 Pd (3 at 2.48 and 1 at 2.64 Å) and 4 Zr (2 at 2.66 and 2 at 2.76 Å)", "P4": "4 Pd (3 at 2.46 and 1 at 2.61 Å) and 5 Zr (2 at 2.72, 1 at 2.75 and 2 at 2.81 Å)"}, "lowest_mixture_of_other_formulas": [{"formula": "Zr5Pd9P7", "space_group": "Amm2", "share_of_atoms": 0.636, "formation_energy_eV_per_atom": -1.007, "structure_is_from": "the Materials Project"}, {"formula": "ZrP", "space_group": "P6_3/mmc", "share_of_atoms": 0.242, "formation_energy_eV_per_atom": -1.557, "structure_is_from": "the Materials Project"}, {"formula": "Pd3P", "space_group": "Pnma", "share_of_atoms": 0.121, "formation_energy_eV_per_atom": -0.509, "structure_is_from": "the Materials Project"}], "energy_above_that_mixture_meV_per_atom": 12}, "notes_on_the_results": {"notes": ["Through its 5 P, Zr1 shares edges with 4 Zr and 6 Pd, and corners with 8 Zr (Zr–P–Zr 135 to 142°) and 8 Pd. Through its 5 P, Zr2 shares edges with 6 Zr and 6 Pd, and corners with 4 Zr (Zr–P–Zr 137 to 142°) and 8 Pd. Through its 5 P, Zr3 shares edges with 4 Zr and 6 Pd, and corners with 4 Zr (Zr–P–Zr 135 to 136°) and 8 Pd. Through its 4 P, Pd1 shares edges with 4 Zr and 2 Pd, and corners with 6 Zr and 8 Pd (Pd–P–Pd 101 to 129°). Through its 4 P, Pd2 shares edges with 4 Zr and 2 Pd, and corners with 8 Zr and 8 Pd (Pd–P–Pd 101 to 129°). Through their 4 P, Pd3 and Pd4 each share edges with 5 Zr and 2 Pd, and corners with 5 Zr and 8 Pd (Pd–P–Pd 101 to 129°).", "The formation energy is relative to ω-Zr (lower in r²SCAN than its usual form), fcc Pd (ferromagnetic in r²SCAN, unlike the real metal; the moments lower that metal by about 10 meV per Pd atom) and black P (measured enthalpies usually start from red P or else from white P, which lies higher).", "No lower state came from starting with parallel spins.", "It has no gap, as the valence and conduction bands overlap, by at least 0.39 eV."]}, "run_times": {"relaxation_and_ground_state": ["The learned potential PET-MAD, first guess at the structure, which DFT may not use (11 atoms): 14 s on 4 vCPUs (AMD EPYC).", "r²SCAN single point, 2 runs (11 atoms): 19 s (168 k-points, light settings) and 20 s (54 k-points, spin-polarised) on 4 vCPUs (AMD EPYC).", "r²SCAN single point, 3 runs (11 atoms): from 8 s (168 k-points, spin-polarised, light settings) to 16 s (480 k-points) on 16 vCPUs (AMD EPYC), summing to 34 s.", "r²SCAN relaxation (11 atoms, 210 k-points, 6 steps): 20 s on 16 vCPUs (AMD EPYC).", "r²SCAN single point with band energies, 3 runs (11 atoms, 240 k-points): from 18 s (bands at 28 k-points) to 45 s (bands at 1,108 k-points) on 16 vCPUs (AMD EPYC), summing to 86 s.", "r²SCAN single point with band energies (11 atoms, 240 k-points, bands at 10 k-points): 29 s on 4 vCPUs (AMD EPYC).", "Together these used 43 vCPU-minutes."]}}